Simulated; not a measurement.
{"formula": "CsTl2CdCl5", "space_group": "I4/mcm", "property": "lattice thermal conductivity", "of": {"temperature_K": 300}, "method": {"name": "the phonons' Boltzmann equation with three-phonon, four-phonon and isotope scattering, and wave-like tunnelling between branches, on forces from r²SCAN+rVV10", "program": "The DFT code, phono3py 4.13 and FourPhonon 1.3, with our own scripts for the force constants", "known_error": "In our tests near 300 K, some in PBEsol, crystals that were too anharmonic for this method or had imaginary modes came out at 0.3 to 4 times the measured value."}, "notes": ["The crystal is taken as perfectly ordered, and any mixing of its elements on one kind of site, as in a solid solution, would usually lower the conductivity, and greatly if their masses differ widely.", "Wavevectors q are in the reciprocal axes of the conventional cell.", "The vibrations are calculated without spin–orbit coupling, which can shift them with such heavy atoms.", "The remaining notes are on the crystal's structure and ground state.", "Without spin–orbit coupling, the gap in r²SCAN+rVV10 of a halide of Tl or Pb is typically about 10% too narrow."], "caution": "Some of these results are doubtful; see the notes after them.", "structure": {"cell": {"a": 8.457, "c": 15.054}, "sites": [["Cs", "4a", 0, 0, 0.25], ["Tl", "8h", 0.1575, 0.6575, 0], ["Cd", "4b", 0, 0.5, 0.25], ["Cl", "4c", 0, 0, 0], ["Cl", "16l", 0.1595, 0.6595, 0.3537]], "relaxed_in": "r²SCAN+rVV10", "starting_structure": "a calculated one from the Alexandria database"}, "values": {"conductivity_W_per_m_K": null}, "ground_state": {"method": "r²SCAN+rVV10", "program": "dft", "energy_above_hull_meV_per_atom": 29, "magnetic_order": "none"}, "notes_on_the_results": {"notes": ["The conductivity isn't settled, since in displacements as large as thermal motion's at 300 K the cubic forces are 30.4% of the harmonic ones, and we trust force constants of the lattice at rest only up to 30%. The fitted force constants give no imaginary phonon.", "Its phonons' widths are on average 27.7% of their frequencies, counting none as over 100%, where we trust this perturbation theory only up to 8%. Without four-phonon scattering, whose calculated rates are unsure once they are so high, the mean width would be 12.5%. The solution itself came to 0.23 W/(m K), as a mean over directions. That and the figures below may be far off, and count as no values. In our tests, crystals that were too anharmonic mostly came out at 0.4 to 0.9 times their measured conductivities, but CuI at 4 times. The force constants were fitted to the forces in 66 randomly displaced supercells, with Born charges found by perturbation theory with r²SCAN.", "By direction, the solution came to 0.23 W/(m K) in the plane of a and b, and 0.22 along c.", "The heat capacity is 1.35 MJ/(m³ K). In displacements as large as classical thermal motion's, the cubic forces are 30% of the harmonic ones. The strongest bonds set that figure, which says little of a loosely held atom. Over all the modes, most of which carry little heat, the phonons' widths are on average 27.7% of their frequencies, and would be 12.5% without four-phonon scattering. Four-phonon collisions make 41% of the scattering of those that carry the heat.", "Half of the heat is carried by phonons below 22 cm⁻¹, and nine tenths below 104, in a spectrum that reaches 290 and whose widest gap runs from 144 to 247. Half is carried by free paths of over 1.3 nm, in modes that hold 0.93% of the heat capacity. Half is carried by phonons that are faster than 1.1 km/s, and half by those that live longer than 1.4 ps. These medians follow whichever modes still carry the heat, so more scattering can raise them.", "By frequency, in steps of 50 cm⁻¹ from zero, the shares of the heat are 70, 19, 5, 0, 0 and 5%. By branch, counted from the lowest at each wavevector, the first 6 carry 1, 9, 13, 31, 2 and 1%, and the other 48 together 42%.", "These are the 8 modes with the largest shares of the heat on this mesh of 490 wavevectors, each with its number of equivalent wavevectors, its frequency, speed and lifetime, and their joint share: branch 4 at q = (0, 0, 1/5), ×2, 11 cm⁻¹, 2.5 km/s, 23 ps, 9.5%; branch 4 at q = (1/7, 0, 0), ×4, 14 cm⁻¹, 2.3 km/s, 8.1 ps, 8.0%; branch 4 at q = (1/7, 0, 1/5), ×8, 18 cm⁻¹, 2.2 km/s, 4.4 ps, 6.4%; branch 3 at q = (2/7, 1/7, 1/5), ×16, 18 cm⁻¹, 1.4 km/s, 3.7 ps, 3.3%; branch 4 at q = (1/7, 1/7, 0), ×4, 19 cm⁻¹, 2.1 km/s, 4.6 ps, 3.3%; branch 2 at q = (1/7, 0, 0), ×4, 9 cm⁻¹, 1.5 km/s, 6.0 ps, 2.6%; branch 2 at q = (1/7, 0, 1/5), ×8, 10 cm⁻¹, 1.3 km/s, 4.2 ps, 2.0%; branch 3 at q = (2/7, 1/7, 0), ×8, 19 cm⁻¹, 1.3 km/s, 4.3 ps, 1.7%. The modes nearest Γ also stand for the longer waves that the mesh misses, so their shares, and those of the lowest frequencies, depend on the mesh. The four-phonon rates are sampled at random, so the lifetime and share of a mode that is scattered mostly that way can be far off.", "It would be 39% higher without four-phonon scattering, the same with one isotope of each element, and 1% higher by relaxation times. Tunnelling between modes gives 71% of it, or 0.16 W/(m K), which is left out of the shares of the heat above. Our own correction for the longest sound waves, which phono3py's mesh samples poorly, gives 4% of the conductivity. In grains of 100 nm, whose walls scatter every phonon, it is 0.22 W/(m K), or 96% as much. That includes 0.16 W/(m K) of tunnelling, which was calculated again with the walls' scattering added to the modes' widths. Of the heat in those grains, tunnelling aside, half is carried below 27 cm⁻¹ and nine tenths below 109, and the lowest three branches carry 25%. With tunnelling, the conductivity within such a grain is 0.23 W/(m K) along a, 0.23 along b and 0.21 along c. Tunnelling isn't calculated again for the mean values without four-phonon scattering and with one isotope of each element, but is held at 0.16 W/(m K).", "By the fitted force constants, the lowest optical mode at Γ is 10 cm⁻¹, moving the atoms mostly perpendicular to c, with 100% of its kinetic energy on Tl; and the lowest mode of the waves that double the cell, at the zone-boundary point q = (0, 0, 1), is 11 cm⁻¹, moving the atoms mostly perpendicular to c, with 100% of its kinetic energy on Tl. Under 40 cm⁻¹ the fit can be off by tens of cm⁻¹, and can hide a weak instability. A mode can be low because its atoms are heavy, so these shares needn't show which atom is held most loosely.", "At 300 K its phonons are strongly damped. Heat then also shifts their frequencies, which is left out, and can change the value by a third or more.", "A separate calculation of its harmonic spectrum, by frozen waves, found no imaginary mode at its own wavevectors."]}, "run_times": {"this_property": ["Drawing of randomly displaced supercells: 2 s on 4 vCPUs (AMD EPYC).", "r²SCAN+rVV10 single point, 70 runs: from 5 s (54 atoms, 2 k-points) to 48 s (90 atoms, 4 k-points) on 16 vCPUs, summing to 20 min.", "r²SCAN DFPT permittivity and Born charges with their ground state (18 atoms, 16 k-points, further k-points of its own for the field's response): 8 s on 16 vCPUs (AMD EPYC).", "phono3py and FourPhonon, phonon Boltzmann transport with three-phonon scattering and randomly sampled four-phonon processes, after a fit of force constants to given forces (18 atoms, 490 three-phonon q-points): 3.2 min on 16 vCPUs (AMD EPYC).", "Together these used 6.1 vCPU-hours."]}}